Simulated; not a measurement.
{"material": "amorphous Sb₃₃Ge₁₀Se₅₇", "family": "selector and phase-change alloys", "design": {"base": "Se", "second": "Ge", "second_percent": 10, "third": "Sb", "third_percent": 33, "fourth": null, "fourth_percent": 0}, "nominal_atomic_percent": {"Ge": 10.0, "Sb": 33.0, "Se": 57.0}, "method": "One cell of this glass, which learned potentials quenched from the melt and DFT then relaxed. One cell's values scatter about the glass's. The melts were cooled under a load, which was chosen to bring six trial glasses near their measured densities. So fast a quench leaves more disorder than a real glass has, and the composition may really crystallise or unmix. VASP then calculated the cells in r²SCAN+rVV10 at one k-point, without spin. A cell counts as relaxed if no force is over 0.15 eV/Å. A learned potential proposes how the ions follow a strain or a field, and directions in which it slides are pinned. That can leave one cell's modulus a fifth too high. The moduli are Voigt's averages, an upper bound. Neighbours are counted within 0.4 Å of the sum of their covalent radii but not across four-membered rings, and their means are over the atoms. The mean bond length averages each kind of bond's median. The formation energy is from the elements' crystals and molecules, whose runs had their own cutoff and k-meshes, with no correction. The electrons' responses are plain r²SCAN's. The spectrum is of independent electrons on a finer mesh, with the empty bands raised by HSE06's shift. Tauc's line is fitted where α is 100,000 to 400,000 per cm. The index is at 1550 nm, from that spectrum alone. The index leaves out the defects' absorption, below the Tauc gap or under 0.25 eV in r²SCAN. A nearly gapless cell's index can be a fifth from the others'.", "check_against_measurements": {"summary": "Against measurements on chalcogenide films and glasses, this method's mean error, and its root-mean-square error in a change, were: density 3% low and 4% (32 cases, and 1 with no value); Young's modulus 14% low and 20% (32 cases); index 7% high and 11% (18 cases); dielectric constant κ 4% high and 24% (8 cases, and 2 with no value); Tauc gap 22% low and 29% (27 cases). Over amorphous materials of all sorts, they were 1% high and 2% for 50 bond lengths, and 1% high and 13% for 53 coordination numbers. Between like materials the Tauc gap did no better than predicting no change. There were too few cases to judge dielectric constant κ. No formation energy or thermal conductivity was compared.", "properties": {"density": {"bar": "met", "least_change_taken_as_resolved": "10%"}, "Young's modulus": {"bar": "missed, with an error in a change of 20%, against a bar of 13% and 44% for predicting no change", "least_change_taken_as_resolved": "22%"}, "refractive index": {"bar": "missed, with an error in a change of 11%, against a bar of 3.5% and 22% for predicting no change", "least_change_taken_as_resolved": "13%"}, "mean bond length": {"bar": "missed, with an error in a change of 2.7% among films, against a bar of 2% and 22% for predicting no change", "least_change_taken_as_resolved": "4%"}, "mean coordination number": {"bar": "missed, with an error in a change of 13% (15% among films), against a bar of 10% and 69% for predicting no change", "least_change_taken_as_resolved": "17%"}}, "failed": {"Tauc gap, between like materials": "an error in a change of 29%, against a bar of 9% and 24% for predicting no change"}}, "atoms_in_the_cell": {"Ge": 10, "Sb": 34, "Se": 58}, "density_g_per_cm3": 5.094, "youngs_modulus_gpa": 20.577, "mean_coordination": 2.647, "mean_bond_length_angstrom": 2.598, "formation_energy_ev_per_atom": -0.177, "static_dielectric_constant": 21.734, "refractive_index": 3.213, "tauc_gap_ev": 1.37, "bulk_modulus_gpa": 16.274, "shear_modulus_gpa": 7.98, "electronic_dielectric_constant": 9.775, "hse06_gap_between_levels_at_gamma_ev": 1.621, "failures": [], "structure_from_the_learned_potential": {"cubic_cell_side_angstrom": 14.518, "positions_angstrom": {"Ge": [[13.347, 8.98, 12.902], [0.358, 0.883, 6.403], [0.975, 7.468, 7.105], [9.259, 9.756, 1.514], [5.533, 2.917, 9.238], [0.249, 11.566, 6.482], [4.46, 7.227, 2.855], [10.362, 4.716, 3.858], [12.505, 11.206, 2.322], [9.045, 10.962, 12.334]], "Sb": [[2.097, 9.477, 3.21], [4.82, 5.915, 13.893], [5.946, 9.841, 10.192], [8.733, 4.588, 8.824], [0.769, 10.059, 10.018], [6.368, 3.814, 2.563], [12.571, 13.636, 8.804], [2.282, 4.707, 4.915], [7.937, 13.59, 5.592], [12.686, 4.577, 13.142], [4.005, 1.031, 3.458], [4.479, 6.694, 7.987], [11.779, 3.042, 7.393], [8.445, 0.448, 12.195], [8.221, 2.281, 7.059], [2.747, 14.45, 7.082], [11.293, 7.023, 10.448], [8.263, 7.909, 5.02], [8.932, 12.245, 8.82], [3.765, 2.83, 12.295], [5.863, 0.655, 0.524], [9.495, 13.054, 3.167], [12.783, 0.298, 3.285], [5.509, 10.834, 6.525], [6.515, 6.315, 11.599], [12.245, 0.325, 13.56], [6.079, 10.191, 14.48], [2.104, 9.977, 13.56], [12.202, 7.78, 0.485], [12.16, 8.117, 5.348], [1.078, 2.668, 13.528], [2.352, 13.659, 13.213], [9.94, 2.242, 1.469], [13.871, 5.729, 10.712]], "Se": [[13.707, 9.168, 2.276], [8.265, 8.713, 14.12], [8.181, 11.034, 6.379], [0.254, 1.794, 4.167], [9.917, 4.832, 1.492], [2.257, 12.5, 5.41], [6.905, 2.999, 0.061], [5.825, 4.418, 7.438], [5.461, 12.035, 8.845], [1.122, 7.453, 4.727], [14.078, 12.936, 1.965], [11.853, 9.487, 11.168], [2.405, 9.104, 8.098], [10.583, 6.176, 12.849], [12.667, 1.967, 1.156], [4.703, 8.453, 13.062], [10.168, 13.246, 11.315], [10.404, 0.802, 7.553], [14.273, 11.183, 13.177], [1.772, 0.757, 0.624], [12.447, 5.603, 4.574], [14.092, 2.2, 8.243], [11.224, 11.458, 4.316], [6.473, 11.637, 12.302], [8.375, 5.275, 5.056], [2.412, 7.358, 1.645], [6.634, 1.22, 3.453], [6.596, 8.143, 7.946], [13.297, 7.912, 7.776], [3.806, 3.325, 2.137], [13.891, 5.837, 0.539], [7.718, 11.182, 2.598], [3.668, 2.18, 5.789], [10.989, 11.046, 0.458], [10.457, 2.363, 4.167], [14.091, 1.198, 11.941], [4.76, 9.478, 3.501], [10.365, 2.091, 12.963], [2.929, 10.878, 11.231], [1.583, 5.167, 7.43], [8.631, 9.886, 10.033], [4.695, 0.338, 12.492], [0.686, 7.666, 11.95], [4.663, 5.839, 4.808], [6.605, 0.917, 8.625], [8.038, 13.854, 0.016], [5.51, 12.961, 4.922], [3.305, 11.952, 0.39], [13.237, 13.65, 6.175], [11.325, 11.459, 8.185], [6.297, 6.576, 1.47], [7.175, 3.728, 10.92], [10.068, 8.042, 6.86], [9.972, 7.973, 2.962], [0.647, 12.55, 8.799], [3.252, 2.535, 9.773], [11.09, 3.766, 9.79], [4.139, 6.24, 10.556]]}}, "structure_relaxed_by_dft": {"cubic_cell_side_angstrom": 14.549, "positions_angstrom": {"Ge": [[13.36, 8.788, 12.968], [0.58, 0.673, 6.151], [0.995, 7.677, 7.209], [9.244, 9.63, 1.432], [5.949, 2.833, 9.27], [0.284, 11.376, 6.021], [4.301, 7.482, 2.919], [10.442, 4.686, 3.93], [12.568, 11.042, 2.258], [8.876, 11.045, 12.472]], "Sb": [[2.284, 10.206, 2.772], [4.3, 6.019, 14.22], [5.824, 10.092, 10.221], [8.904, 4.556, 8.768], [0.264, 10.793, 10.369], [6.184, 3.907, 2.499], [13.132, 13.077, 9.491], [1.849, 5.158, 4.825], [8.137, 13.47, 5.542], [12.82, 4.396, 13.068], [3.47, 1.451, 3.865], [4.351, 6.753, 8.08], [12.237, 2.795, 7.528], [8.292, 0.386, 12.294], [8.598, 2.127, 7.095], [3.165, 14.425, 6.257], [11.389, 6.913, 10.433], [8.361, 7.895, 5.027], [9.196, 12.308, 8.93], [4.467, 2.776, 12.489], [5.895, 0.45, 0.75], [9.564, 12.861, 3.033], [12.769, 0.091, 3.416], [5.614, 10.845, 6.593], [6.273, 6.296, 11.926], [11.92, 0.083, 13.819], [5.952, 9.961, 14.466], [2.125, 10.142, 13.447], [12.25, 7.56, 0.502], [12.367, 8.147, 5.449], [1.601, 3.07, 12.951], [1.259, 0.282, 12.484], [9.928, 2.091, 1.616], [14.007, 5.74, 10.733]], "Se": [[13.81, 9.044, 2.181], [8.301, 8.684, 13.973], [8.348, 11.002, 6.455], [0.053, 1.836, 4.089], [9.911, 4.696, 1.579], [2.526, 12.075, 5.223], [7.129, 2.698, 0.273], [6.244, 4.359, 7.517], [5.48, 12.253, 8.796], [0.967, 7.951, 4.887], [14.076, 12.86, 1.932], [11.779, 9.353, 11.303], [2.637, 8.857, 8.414], [10.68, 5.958, 12.821], [12.6, 1.842, 1.144], [4.66, 8.479, 12.766], [10.119, 13.288, 11.404], [10.711, 0.674, 7.748], [14.164, 11.03, 13.353], [1.344, 1.34, 0.288], [12.531, 5.617, 4.577], [14.547, 1.822, 8.209], [11.291, 11.337, 4.268], [6.352, 11.715, 12.429], [8.433, 5.254, 5.087], [2.323, 7.707, 1.643], [6.107, 1.714, 3.954], [6.487, 8.208, 8.042], [13.355, 8.236, 7.93], [3.871, 3.773, 1.329], [13.966, 5.644, 0.524], [7.73, 11.007, 2.624], [3.092, 2.98, 5.906], [11.006, 10.935, 0.431], [10.561, 2.361, 4.307], [13.317, 0.927, 11.852], [4.695, 9.675, 3.664], [10.197, 1.969, 13.172], [2.607, 11.602, 11.358], [1.319, 5.323, 7.382], [8.53, 9.963, 10.153], [4.674, 0.25, 12.972], [0.712, 7.636, 12.059], [4.42, 5.872, 4.642], [7.034, 0.806, 8.72], [8.067, 13.671, 0.059], [5.739, 12.925, 4.818], [3.208, 11.682, 0.72], [13.452, 13.508, 5.854], [11.497, 11.346, 8.297], [6.058, 7.017, 1.36], [7.522, 3.724, 10.933], [10.157, 8.02, 6.862], [9.982, 7.9, 2.893], [0.878, 12.378, 8.276], [3.787, 2.293, 10.007], [11.451, 3.747, 9.824], [4.08, 5.99, 10.63]]}}, "run_times": ["melt and quench on a learned NEP in LAMMPS, and an anneal on PET-MAD-S 1.6, 6 runs (98 to 102 atoms): 670 to 1,754 s each on 4 vCPUs (AMD EPYC, Intel Xeon).", "r²SCAN+rVV10 relaxation in VASP, 6 runs (98 to 102 atoms): 1,264 to 2,294 s each on 16 vCPUs (AMD EPYC).", "r²SCAN response to a field in VASP, 4 runs (98 to 102 atoms): 1,720 to 3,910 s each on 16 vCPUs (AMD EPYC, Intel Xeon).", "r²SCAN+rVV10 force constants in VASP, 4 runs (98 to 102 atoms): 504 to 947 s each on 16 vCPUs (AMD EPYC, Intel Xeon).", "r²SCAN+rVV10 elastic constants in VASP, 6 runs (98 to 102 atoms): 693 to 1,684 s each on 16 vCPUs (AMD EPYC, Intel Xeon).", "HSE06 levels in VASP, 4 runs (98 to 102 atoms): 210 to 241 s each on 16 vCPUs (AMD EPYC, Intel Xeon).", "r²SCAN optical spectrum in VASP, 4 runs (98 to 102 atoms): 448 to 582 s each on 16 vCPUs (AMD EPYC, Intel Xeon)."]}